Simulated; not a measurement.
{"formula": "NbFe3", "space_group": "R-3m", "property": "relaxed structure and formation energy", "method": {"name": "r²SCAN", "program": "dft", "known_error": "On magnetic metals in our tests, it missed measured formation enthalpies by 0.08 eV per atom and volumes by 2% on average. Its competing phases and elements may have used any of our builds. Put on one zero, their energies agreed within 0.13 meV per atom in nine of ten, but about one magnetic run in fifty ended in another state."}, "notes": ["A learned potential took the relaxation's first steps, and DFT finished it. No distortion of lower symmetry was looked for, except any that an order of spins or orbitals brings, so the crystal may be unstable against one.", "The hull is built from a list of measured and predicted phases of these elements, in the same method. Most of those were relaxed by a learned potential and then loosely by DFT, which in a few left the potential's cell as it was.", "In our tests the cohesive energies of 22 transition metals missed by 0.4 eV per atom on average, and a compound carries its elements' errors in proportion.", "The states at the Fermi level are averaged over about 0.1 eV.", "A label such as Nb1 counts that element's sites, in the structure's order.", "The formation energy is relative to bcc Nb and ferromagnetic bcc Fe.", "r²SCAN puts the magnetic metals Cr, Fe and Co too low in energy beside many of their compounds, so one that has been made can seem unstable, most of all where that element is among its competing phases. In our tests, the formation energies of CoSb, Co₂P, Zr₂Co, HfCo₂, FeGe, FeSi and Cr₃Si lay about 0.1 to 0.2 eV per atom above measured ones, but those of Pt's alloys with Cr or Fe (CrPt₃, FePt, FePt₃ and Fe₃Pt) lay about as far below.", "r²SCAN can give a metal moments that are too large, or that the real one lacks, and can choose the wrong order."], "values": {"formation_energy_eV_per_atom": 0.068, "energy_above_hull_meV_per_atom": 91, "cohesive_energy_eV_per_atom": 5.04, "band_gap_eV": 0.0, "states_at_fermi_level_per_eV_per_atom": 1.02, "unenhanced_sommerfeld_coefficient_mJ_per_K2_per_mol_of_atoms": 2.4, "density_g_per_cm3": 8.13, "volume_Å3_per_atom": 13.3, "magnetic_order": "ferrimagnetic", "kind_of_order_is_decided_in_this_method": true, "net_moment_μB_per_formula_unit": 6.1, "dimensions_of_bonding": 3, "is_polar": false, "nearest_neighbours_Å": {"Fe–Fe": 2.4, "Nb–Fe": 2.76}, "neighbours": {"Nb1": "18 Fe (6 at 2.79 and 12 at 3.14 Å) and 2 Nb at 3.35 Å", "Nb2": "12 Fe (6 at 2.76, 3 at 2.85 and 3 at 2.89 Å) and 4 Nb (3 at 3.03 and 1 at 3.35 Å)", "Fe1": "6 Fe at 2.40 Å and 6 Nb at 2.85 Å [icosahedron]", "Fe2": "9 Fe (3 at 2.43, 3 at 2.47 and 3 at 2.79 Å) and 3 Nb at 2.79 Å", "Fe3": "7 Fe (3 at 2.40, 3 at 2.43 and 1 at 2.47 Å) and 5 Nb (2 at 2.76, 1 at 2.89 and 2 at 3.14 Å) [icosahedron]"}, "lowest_mixture_of_other_formulas": [{"formula": "NbFe5", "space_group": "F-43m", "share_of_atoms": 0.717, "formation_energy_eV_per_atom": -0.019, "structure_is_from": "Alexandria"}, {"formula": "Nb6Fe7", "space_group": "R-3m", "share_of_atoms": 0.283, "formation_energy_eV_per_atom": -0.033, "structure_is_from": "the Materials Project"}], "energy_above_that_mixture_meV_per_atom": 91}, "structure": {"cell": {"a": 4.827, "c": 23.726}, "sites": [["Nb", "3a", 0, 0, 0], ["Nb", "6c", 0, 0, 0.1414], ["Fe", "3b", 0, 0, 0.5], ["Fe", "6c", 0, 0, 0.3327], ["Fe", "18h", 0.1654, 0.8346, 0.2485]], "relaxed_in": "r²SCAN", "before_relaxation": {"source": "a calculated one from the Alexandria database", "space_group": "R-3m", "cell": {"a": 4.761, "c": 23.186}, "sites": [["Nb", "3a", 0, 0, 0], ["Nb", "6c", 0, 0, 0.1391], ["Fe", "3b", 0, 0, 0.5], ["Fe", "6c", 0, 0, 0.3347], ["Fe", "18h", 0.1637, 0.8363, 0.2494]]}}, "notes_on_the_results": {"notes": ["Another structure of this formula, one from the Materials Project in space group Fm-3m, lies 38 meV per atom below the crystal. That structure has a formation energy of 0.030 eV per atom and 13.1 Å³ per atom, and is listed with 4 atoms in its primitive cell. On its own mesh of k-points, that structure's gap is zero in r²SCAN."]}, "run_times": {"relaxation_and_ground_state": ["The learned potential PET-OMat, first guess at the structure, which DFT may not use (12 atoms): 6 s on 4 vCPUs (AMD EPYC).", "r²SCAN single point, 2 runs (12 atoms, spin-polarised): 51 s (64 k-points) and 93 s (242 k-points, light settings) on 4 vCPUs (Intel Xeon).", "r²SCAN relaxation, 4 runs (spin-polarised): from 25 s (12 atoms, 256 k-points, 7 steps) to 70 s (24 atoms, 128 k-points, 6 steps) on 16 vCPUs (Intel Xeon), summing to 2.9 min.", "r²SCAN single point, 8 runs (12 atoms, 242 k-points, light settings): from 14 s to 72 s (spin-polarised) on 4 vCPUs (Intel Xeon), summing to 5.0 min.", "r²SCAN single point, 9 runs (spin-polarised): from 8 s (24 atoms, 121 k-points, light settings) to 48 s (12 atoms, 242 k-points, light settings) on 16 vCPUs, summing to 4.0 min.", "r²SCAN single point with band energies (12 atoms, 500 k-points, bands at 154 k-points, spin-polarised): 25 s on 16 vCPUs (Intel Xeon).", "Together these used 2.5 vCPU-hours."]}}